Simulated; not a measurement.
{"formula": "Ni3Cu", "space_group": "I4/mmm", "property": "electric field gradients and quadrupole couplings", "method": {"name": "r²SCAN", "program": "our DFT code", "known_error": "In our tests on 74 crystals, none a known magnet or with a U, 83 quadrupole couplings lay typically 10% from the measured ones, but small ones can be far off, and in four salts with nearly degenerate d orbitals Fe's Mössbauer splittings were mostly 1.6 to 3 times too large."}, "notes": ["The gradients are for atoms at rest. Vzz is the tensor's principal value of largest size. A coupling is the size of eQVzz/h, for the isotope's tabulated quadrupole moment Q (Stone, IAEA, INDC(NDS)-0833, 2021). A site's number counts its element's sites in the structure's order.", "The gradients are those of the magnetic state, whose order, uneven filling of the orbitals or slight distortion can give a site a gradient or an asymmetry that the structure's symmetry forbids. Where it makes a site's atoms differ, the largest is given. An NQR line leaves out the hyperfine field of that order, which would split it.", "The remaining notes are on the crystal's structure and ground state.", "r²SCAN can give a metal moments that are too large, or that the real one lacks, and can choose the wrong order."], "caution": "Some of these results are doubtful; see the notes after them.", "values": {"sites": {"Ni1": {"Vzz_1e21_V_per_m2": 1.74, "asymmetry": 0.27, "isotope": "61Ni", "quadrupole_coupling_size_MHz": 6.81, "highest_NQR_line_MHz": 3.45}, "Ni2": {"Vzz_1e21_V_per_m2": -0.07, "asymmetry": 0.0, "isotope": "61Ni", "quadrupole_coupling_size_MHz": 0.284, "highest_NQR_line_MHz": 0.142}, "Ni3": {"Vzz_1e21_V_per_m2": 1.69, "asymmetry": 0.0, "isotope": "61Ni", "quadrupole_coupling_size_MHz": 6.63, "highest_NQR_line_MHz": 3.31}, "Cu": {"Vzz_1e21_V_per_m2": 0.14, "asymmetry": 0.0, "Vzz_axis": "along c", "isotope": "63Cu", "quadrupole_coupling_size_MHz": 0.755, "highest_NQR_line_MHz": 0.377}}}, "structure": {"cell": {"a": 3.499, "c": 13.986}, "sites": [["Ni", "4c", 0, 0.5, 0], ["Ni", "4d", 0, 0.5, 0.25], ["Ni", "4e", 0, 0, 0.1255], ["Cu", "4e", 0, 0, 0.3751]], "relaxed_in": "r²SCAN", "starting_structure": "a calculated one from the Alexandria database"}, "ground_state": {"method": "r²SCAN", "program": "our DFT code", "energy_above_hull_meV_per_atom": 50, "magnetic_order": "ferromagnetic"}, "notes_on_the_results": {"notes": ["By Löwdin's projections, Cu's d orbitals hold 9.74 electrons, and dxy + dx²−y² − (dxz + dyz)/2 − dz² is 0.00, with z along the axis of Vzz. These counts move charge from anions to cations, so they compare only between sites with like neighbours, and to about 0.03 electron. A positive imbalance makes Vzz more positive, but uneven p orbitals, which aren't counted, often outweigh it.", "The gradient at Ni1, Ni2 and Ni3 is less sure than the known error says. In our repeats of gradients over 0.3 × 10²¹ V/m² that passed our other checks, our DFT code's and VASP's sizes differed by over a quarter at 17 of 48 sites of Ni and 12 of 44 of Ir, against 4% of all others.", "At Ni1, Ni2 and Ni3, a coarser mesh of k-points may change the gradient by up to a quarter, or by 0.04 × 10²¹ V/m² where it is small.", "The remaining notes are on the crystal's structure and ground state.", "Another structure of this formula, one from Alexandria in space group R-3m, lies 24 meV per atom below the crystal."]}, "run_times": {"this_property": ["Our DFT code, r²SCAN single point with electric field gradients, 2 runs (8 atoms, spin-polarised): 39 s (2,352 k-points) and 78 s (4,608 k-points) on 16 vCPUs (AMD EPYC).", "Our DFT code, r²SCAN single point (8 atoms, 1,125 k-points, spin-polarised): 82 s on 4 vCPUs (AMD EPYC).", "Together these used 37 vCPU-minutes."]}}